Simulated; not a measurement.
{"formula": "BaY4Si5O17", "space_group": "P2_1/m", "property": "surface energy and band edges", "of": {"face": "(0 1 1)", "terminations": ["O (out of SiO2), with O (out of SiO2) at 0.46 Å, Ba at 0.56 Å, YSiO2 (out of YSiO3) at 1.09 Å, O at 1.79 Å, half a plane of O at 1.92 Å and O at 2.15 Å beneath it as cut", "half a plane of O, with Y at 0.64 Å, O (out of YSiO3) at 0.92 Å, SiO (out of SiO2) at 1.54 Å, O at 1.66 Å, O at 1.75 Å, O at 1.83 Å, SiO (out of SiO2) at 1.99 Å and Ba at 2.12 Å beneath it as cut"]}, "method": {"name": "r²SCAN on a slab", "program": "dft"}, "notes": ["The cut isn't flat, but goes round some atoms.", "The cut breaks 11.2 Y–O (2.21 to 2.39 Å) and 6.1 Ba–O (2.82 to 2.94 Å) bonds per nm², for the two new faces together.", "The slab's two sides differ, so its energy and stress are their means, and any pair of numbers is in the order of the terminations.", "The slab is bare and stoichiometric. A learned potential (PET-OMat) chose its cut.", "The remaining notes are on the crystal's structure and ground state.", "The gap in r²SCAN is typically 20 to 30% too narrow, by our tests."], "caution": "Some of these results are doubtful; see the notes after them.", "values": {"mean_surface_energy_J_per_m2": null, "ionisation_energy_eV": null, "electron_affinity_eV": null}, "structure": {"cell": {"a": 5.542, "b": 19.794, "c": 6.881, "beta": 106.65}, "sites": [["Ba", "2e", 0.2433, 0.25, 0.3107], ["Y", "4f", 0.3011, 0.0389, 0.6182], ["Y", "4f", 0.3523, 0.6584, 0.0185], ["Si", "2e", 0.0644, 0.25, 0.7807], ["Si", "4f", 0.1968, 0.0608, 0.0956], ["Si", "4f", 0.2284, 0.6358, 0.4927], ["O", "2a", 0, 0, 0], ["O", "2e", 0.3559, 0.25, 0.9186], ["O", "2e", 0.8665, 0.25, 0.9142], ["O", "4f", 0.0184, 0.1837, 0.6304], ["O", "4f", 0.0437, 0.1284, 0.1151], ["O", "4f", 0.1031, 0.5635, 0.5188], ["O", "4f", 0.3624, 0.6735, 0.703], ["O", "4f", 0.3696, 0.0732, 0.9412], ["O", "4f", 0.3741, 0.0342, 0.3131], ["O", "4f", 0.4194, 0.6295, 0.3516]], "relaxed_in": "r²SCAN", "starting_structure": "a calculated one from the Materials Project", "slab": {"atoms": 162, "thickness_A": 18.8, "surface_cell": {"a": 5.54, "b": 20.96, "gamma": 95.4}}}, "ground_state": {"method": "r²SCAN", "program": "dft", "energy_above_hull_meV_per_atom": 0, "magnetic_order": "none"}, "notes_on_the_results": {"notes": ["As cut, the slab has an electric field inside, from a polar cut or from charge that passes between its sides, and it wasn't relaxed. Another termination of this face needn't have one. Such a field tilts a slab's levels, and makes its energy depend on its thickness. So its figures are unreliable, and none is given as a value."], "on_the_method": {"known_error": "None applies, since it gives no value."}}, "run_times": {"this_property": ["The learned potential PET-OMat, first guess at the structure, which DFT may not use (54 atoms): 19 s on 4 vCPUs (AMD EPYC).", "The learned potential PET-OMat, screening and relaxations of candidate slabs, 5 runs: from 4.4 min (at most 128 atoms, 1 face) to 17 min (at most 200 atoms, 6 faces) on 16 vCPUs (AMD EPYC), summing to 50 min.", "r²SCAN relaxation in a fixed cell, 6 runs (cell with vacuum): from 42 s (108 atoms, 3 k-points, 6 steps) to 3.5 min (216 atoms, 6 k-points, 8 steps) on 16 vCPUs (AMD EPYC), summing to 8.7 min.", "r²SCAN single point, 18 runs: from 14 s (54 atoms, 16 k-points) to 23 min (216 atoms, 40 k-points, cell with vacuum) on 16 vCPUs (AMD EPYC), summing to 54 min.", "r²SCAN single point with band energies, 5 runs: from 10 s (54 atoms, 10 k-points, bands at 1 k-point) to 5.2 min (216 atoms, 6 k-points, bands at 17 k-points, cell with vacuum) on 16 vCPUs (AMD EPYC), summing to 12 min.", "HSE06 single point with band energies (54 atoms, 10 k-points, bands at 2 k-points): 31 s on 32 vCPUs (AMD EPYC).", "HSE06 single point, 2 runs (108 atoms, cell with vacuum): 2.3 min (2 k-points) and 2.9 min (4 k-points) on 16 vCPUs (AMD EPYC).", "Together these used 35 vCPU-hours.", "These runs were for 5 cuts of its faces together."]}}